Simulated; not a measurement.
{"formula": "Na5Tb4Si4O16F", "space_group": "I-4", "property": "piezoelectric response", "method": {"name": "r²SCAN, from the Berry phases and stresses of strained cells, the Born charges and the vibrations at Γ, at 0 K", "program": "our DFT code", "known_error": "In our tests of r²SCAN on three crystals like wurtzite, d₃₃ was 2 to 20% from the measured one, and a soft crystal's coefficients, or those whose electrons' and atoms' parts largely cancel, can be much further off; none of those tests used our PAW files with 4f in the core."}, "notes": ["The coefficients are the independent ones of one domain, in Voigt's notation, with x along a and y in the plane of a and b. e is for a held strain, and d for a free crystal. Both change sign in the inverted crystal.", "The remaining notes are on the crystal's structure and ground state.", "Tb is calculated as trivalent, with its 4f electrons held in the core, so their moment and levels are left out. Its PAW file is pslibrary's, regenerated with an added f projector that was set by agreement with VASP.", "Tb's filled 4f level can really lie above the anions' bands, and narrow the gap greatly.", "The gap in r²SCAN is usually too narrow, unless a real 4f level lies inside it."], "structure": {"cell": {"a": 11.59, "c": 5.411}, "sites": [["Na", "2a", 0, 0, 0], ["Na", "8g", 0.0891, 0.3945, 0.4889], ["Tb", "8g", 0.1157, 0.8177, 0.4761], ["Si", "8g", 0.1036, 0.2471, 0.9891], ["O", "8g", 0.0339, 0.208, 0.7416], ["O", "8g", 0.0486, 0.1853, 0.2313], ["O", "8g", 0.1092, 0.3869, 0.0191], ["O", "8g", 0.2032, 0.7644, 0.0657], ["F", "2b", 0, 0, 0.5]], "relaxed_in": "r²SCAN", "starting_structure": "a calculated one from the Materials Project"}, "values": {"largest_longitudinal_e_C_per_m2": 0.16, "largest_longitudinal_d_pC_per_N": 1.8, "largest_shear_d_pC_per_N": 7.3, "size_of_hydrostatic_d_pC_per_N": 0.0, "largest_longitudinal_g_mV_m_per_N": 17.5, "largest_thickness_coupling_k2_percent": 0.1, "largest_shear_thickness_coupling_k2_percent": 0.6, "largest_clamped_film_e31f_C_per_m2": 0.33, "largest_harvesting_figure_GPa": 0.92, "e_C_per_m2": {"e14": -0.06, "e15": -0.01, "e31": -0.26, "e36": -0.17}, "d_pC_per_N": {"d14": -1.1, "d15": -0.3, "d31": -3.0, "d36": -4.2}, "elastic_constants_GPa": {"C11": 182, "C12": 86.3, "C13": 76.4, "C33": 216, "C44": 55.8, "C66": 48.6, "C16": -6.0}}, "ground_state": {"method": "r²SCAN", "program": "our DFT code", "energy_above_hull_meV_per_atom": 0, "magnetic_order_without_4f_moments": "none"}, "notes_on_the_results": {"notes": ["The longitudinal e is largest in size along (x, y, z) = (−0.31, 0.75, 0.58), at +0.16 C/m². Of that, −0.01 comes from the electrons with the atoms held, and +0.17 from the atoms' shifts, to which the vibration at 100 cm⁻¹ (84% Na, by kinetic energy) gives +0.09.", "A plate's most nearly longitudinal thickness vibration has a coupling k² of up to 0.1%, with the plate's normal along (x, y, z) = (−0.33, 0.79, 0.52). Along it, the static permittivity with the cell held is 11.1, and the stiffness against stretching is 184 GPa. A shear thickness vibration's k² is up to 0.6%, with the normal along (x, y, z) = (0.31, 0.70, 0.64). Its motion is along (x, y, z) = (0.92, −0.40, −0.01), with an e of 0.18 C/m² in size and a stiffness at zero field of 47.8 GPa. The static permittivity along that normal is 11.8.", "In a film that its substrate holds in the plane, the transverse coefficient e₃₁,f, which is the charge on its faces for a stretch in the plane, is up to 0.33 C/m² in size, with the film's normal along (x, y, z) = (−0.19, 0.46, 0.87). With that normal, e₃₁,f is −0.33 C/m² for a stretch along (x, y, z) = (0.96, 0.28, 0.06), against +0.15 for one across that. Of the −0.33, +0.02 comes from the electrons with the atoms held, and −0.35 from the atoms' shifts, to which the vibration at 100 cm⁻¹ (84% Na, by kinetic energy) gives −0.23. The harvesting figure e₃₁,f²/ε is up to 0.92 GPa, with the normal along (x, y, z) = (−0.22, 0.55, 0.81), where the film's relative permittivity is 13.1.", "In size, the largest longitudinal d is 1.8 pC/N, along (x, y, z) = (−0.31, 0.76, 0.58). The largest voltage coefficient g of a plate with electrodes on its faces, which is d over the free crystal's permittivity, both along its normal, is 17.5 mV m/N, along (x, y, z) = (−0.33, 0.79, 0.52). The largest shear coefficient of any cut is 7.3 pC/N in size, with the field along c, and the shear in the plane normal to the field. The crystal isn't polar, so an equal pressure on all sides gives no polarisation."]}, "run_times": {"this_property": ["Our DFT code, r²SCAN DFPT Γ-point phonons, permittivity and Born charges with their ground state (30 atoms, 24 k-points): 7.2 min on 16 vCPUs (AMD EPYC).", "Our DFT code, r²SCAN single point with Berry-phase polarisation, 5 runs (30 atoms, 5×5×5 k-mesh): 16 to 68 s each on 16 vCPUs, summing to 2.5 min.", "Together these used 2.6 vCPU-hours."]}}